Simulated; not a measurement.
{"formula": "GaAlP2", "space_group": "R3m", "property": "Seebeck coefficient against doping and temperature", "of": {"carriers": "electrons"}, "method": {"name": "Boltzmann equation at a constant relaxation time, on HSE06's bands with spin–orbit coupling, as our own script fitted them to its levels and r²SCAN's", "program": "The DFT code and BoltzTraP2 26.3.1"}, "notes": ["BoltzTraP2 interpolated the bands from 508 k-points that symmetry leaves distinct, and misses further points near the edges by about 1 meV.", "Each mass is that of one parabolic band with as many electrons and the same conductivity or Seebeck coefficient.", "The values without an axis are for grains of all orientations side by side.", "While one sign of carrier conducts, the coefficient depends on how the relaxation time changes with energy, and not on its length. The second set of values has scattering in proportion to the density of states, which in doped crystals missed measurements by more, nearly always falling short, and sometimes had the wrong sign.", "Doping only moves the Fermi level in the static crystal's bands, which is crude at 10²¹ per cm³. Phonon drag and polarons are left out, and whether the crystal can be so doped or so heated isn't calculated.", "The remaining notes are on the crystal's structure and ground state.", "The gap in r²SCAN is typically 20 to 30% too narrow, by our tests."], "caution": "Some of these results are doubtful; see the notes after them.", "structure": {"cell": {"a": 3.866, "c": 18.936}, "sites": [["Ga", "3a", 0, 0, 0], ["Al", "3a", 0, 0, 0.4997], ["P", "3a", 0, 0, 0.125], ["P", "3a", 0, 0, 0.6249]], "relaxed_in": "r²SCAN", "starting_structure": "a guess, made by putting other elements into another crystal's structure, and relaxing or resizing it with learned potentials"}, "values": {"net_doping_per_cm3": [1e+18, 1e+19, 1e+20, 1e+21], "seebeck_coefficient_microvolt_per_K": {"300 K": [-499, -302, -121, -38], "600 K": [-584, -386, -197, -75], "900 K": [-643, -445, -253, -109]}, "seebeck_coefficient_with_scattering_by_density_of_states_microvolt_per_K": {"300 K": [-463, -267, -91, -14], "600 K": [-540, -342, -154, -34], "900 K": [-588, -390, -198, -56]}, "seebeck_coefficient_by_axis_microvolt_per_K": {"a": {"300 K": [-499, -302, -122, -39], "600 K": [-585, -388, -198, -76], "900 K": [-644, -447, -255, -111]}, "c": {"300 K": [-498, -301, -121, -36], "600 K": [-582, -385, -195, -72], "900 K": [-640, -442, -250, -105]}}, "conductivity_over_relaxation_time_1e18_per_ohm_m_s": {"300 K": [0.079, 0.79, 7.6, 65], "600 K": [0.075, 0.74, 7.3, 65], "900 K": [0.071, 0.71, 7.0, 65]}, "conductivity_over_relaxation_time_by_axis_1e18_per_ohm_m_s": {"a": {"300 K": [0.072, 0.72, 7.0, 61], "600 K": [0.068, 0.68, 6.7, 61], "900 K": [0.066, 0.66, 6.5, 62]}, "c": {"300 K": [0.092, 0.92, 8.9, 72], "600 K": [0.087, 0.87, 8.4, 73], "900 K": [0.082, 0.82, 8.0, 72]}}, "fermi_level_above_the_conduction_band_bottom_eV": {"300 K": [-0.09, -0.03, 0.06, 0.32], "600 K": [-0.23, -0.11, 0.03, 0.31], "900 K": [-0.39, -0.21, -0.02, 0.29]}, "conductivity_mass_in_electron_masses": {"300 K": [0.36, 0.36, 0.37, 0.44], "600 K": [0.38, 0.38, 0.39, 0.43], "900 K": [0.4, 0.4, 0.4, 0.43]}, "seebeck_mass_in_electron_masses": {"300 K": [1.0, 1.0, 0.99, 1.3], "600 K": [1.0, 1.0, 1.0, 1.3], "900 K": [1.1, 1.1, 1.1, 1.3]}, "highest_power_factor_over_relaxation_time_1e10_W_per_m_K2_s": {"300 K": 12, "600 K": 36, "900 K": 78}, "doping_at_that_power_factor_per_cm3": {"300 K": 7e+19, "600 K": 1e+21, "900 K": 1e+21}, "seebeck_coefficient_at_that_power_factor_microvolt_per_K": {"300 K": -151, "600 K": -75, "900 K": -109}, "with_a_coefficient_of_at_least_100_microvolt_per_K": {"highest_power_factor_over_relaxation_time_1e10_W_per_m_K2_s": {"600 K": 32}, "doping_at_that_power_factor_per_cm3": {"600 K": 5e+20}, "seebeck_coefficient_at_that_power_factor_microvolt_per_K": {"600 K": -101}}, "gap_of_these_bands_eV": 2.23}, "ground_state": {"method": "r²SCAN", "program": "dft", "energy_above_hull_meV_per_atom": 3, "magnetic_order": "none"}, "notes_on_the_results": {"notes": ["The bands are r²SCAN's, corrected by a fit to HSE06's own levels at 58 k-points. Near the edges the fit misses a point that is left out of it by about 2 meV, on average.", "The bands have a gap of 2.23 eV, against a gap of 1.85 eV in r²SCAN with spin–orbit coupling.", "Within 0.3 eV of their bottom, the conduction bands have minima at the zone-boundary point k = (0, 0.5, 1) (3 valleys). Here k is in the reciprocal axes of the conventional cell. Valleys with a barrier of under 15 meV between them count as one.", "The highest power factor is sought among the dopings of 10¹⁷ to 10²¹ per cm³ that give the coefficient the carriers' own sign, and leave the Fermi level within 0.5 eV of the gap. At 600 and 900 K it is still rising at one of those limits. At 600 K its coefficient is under 100 μV/K in size, so the carriers' own conduction of heat would leave a poor thermoelectric."], "on_the_method": {"known_error": "In our only tests with gaps over 1 eV in r²SCAN, on three oxides and TiCoSb, whose gaps reach 2.2 eV, it fell short of all 14 measured coefficients, typically by a third."}}, "run_times": {"this_property": ["r²SCAN+SOC single point with band energies, 4 runs (4 atoms, 108 k-points): from 6 s (bands at 10 k-points) to 10 s (bands at 58 k-points) on 4 vCPUs (AMD EPYC), summing to 31 s.", "r²SCAN+SOC single point with band energies, 2 runs (4 atoms, 108 k-points): 9 s (bands at 251 k-points) and 10 s (bands at 217 k-points) on 16 vCPUs (AMD EPYC).", "Gaussian-process model of a hybrid's correction to the bands, 3 runs: 1 to 2 s each on 4 vCPUs, summing to 5 s.", "HSE06+SOC single point with band energies, 2 runs (4 atoms, 64 k-points, light settings): 29 s (bands at 28 k-points) and 34 s (bands at 20 k-points) on 16 vCPUs (AMD EPYC).", "BoltzTraP2, band interpolation and Boltzmann transport (4 atoms, 16 bands, 508 irreducible k-points): 31 s on 4 vCPUs (AMD EPYC).", "BoltzTraP2, band interpolation and search for valleys (4 atoms, 16 bands, 508 irreducible k-points): 27 s on 4 vCPUs (AMD EPYC).", "Together these used 28 vCPU-minutes."]}}